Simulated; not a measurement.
{"formula": "ScNbCoRu", "space_group": "P4mm", "property": "Mössbauer parameters", "of": {"nucleus": "99Ru"}, "method": {"name": "r²SCAN", "program": "dft", "known_error": "In our tests its isomer shifts missed 11 measured ones by 0.06 mm/s on average, of a range of 1.9."}, "notes": ["The parameters are for atoms at rest. Velocities are for the γ ray of 89.4 keV. The coupling is eQVzz, for the excited level's tabulated quadrupole moment Q of +231 mb (Stone, IAEA, INDC(NDS)-0833, 2021).", "The hyperfine field rests on the calculated magnetic order, leaves out its orbital and dipolar parts, which can be as large, and isn't given as a value. In our tests on two oxides, with parallel spins, it was 0.9 and 2.9 times the measured one.", "The isomer shift is against Ru metal, from the density at the nucleus by a straight line that is fitted to the measured shifts of 11 sites. Four of those are complex ions, which we calculated in salts of our own choice. We haven't compared this nucleus's calculated couplings with measured ones.", "The gradients are those of the magnetic state, whose order, uneven filling of the orbitals or slight distortion can give a site a gradient or an asymmetry that the structure's symmetry forbids.", "The remaining notes are on the crystal's structure and ground state.", "r²SCAN puts the magnetic metals Cr, Fe and Co too low in energy beside many of their compounds, so one that has been made can seem unstable, most of all where that element is among its competing phases.", "r²SCAN can give a metal moments that are too large, or that the real one lacks, and can choose the wrong order."], "values": {"sites": {"Ru": {"isomer_shift_mm_per_s": 0.03, "quadrupole_coupling_mm_per_s": 0.07, "Vzz_1e21_V_per_m2": 0.9, "asymmetry": 0, "Vzz_axis": "along c (towards a neighbouring Co)", "contact_hyperfine_field_T": null}}}, "structure": {"cell": {"a": 3.138, "c": 6.367}, "sites": [["Sc", "1a", 0, 0, 0], ["Nb", "1a", 0, 0, 0.4918], ["Co", "1b", 0.5, 0.5, 0.2608], ["Ru", "1b", 0.5, 0.5, 0.729]], "relaxed_in": "r²SCAN", "starting_structure": "a calculated one from the Alexandria database"}, "ground_state": {"method": "r²SCAN", "program": "dft", "energy_above_hull_meV_per_atom": 22, "magnetic_order": "ferromagnetic"}, "notes_on_the_results": {"notes": ["At Ru the calculation gives a contact hyperfine field of −0.1 T, counted as positive along the crystal's net spin moment.", "By Löwdin's projections, Ru's d orbitals hold 7.42 electrons, and dxy + dx²−y² − (dxz + dyz)/2 − dz² is −0.02, with z along the axis of Vzz. These counts move charge from anions to cations, so they compare only between sites with like neighbours, and to about 0.03 electron. A positive imbalance makes Vzz more positive, but uneven p orbitals, which aren't counted, often outweigh it."]}, "run_times": {"this_property": ["r²SCAN single point with electric field gradients, 2 runs (4 atoms, spin-polarised): 67 s (6,084 k-points) and 2.2 min (15,552 k-points) on 16 vCPUs (AMD EPYC).", "r²SCAN single point (4 atoms, 3,456 k-points, spin-polarised): 2.3 min on 4 vCPUs (AMD EPYC).", "Together these used 62 vCPU-minutes."]}}